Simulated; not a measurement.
{"formula": "K3MgV2F9", "space_group": "P-3m1", "property": "Bader charges", "method": {"name": "r²SCAN+U (U = 1 eV on V), with Bader's analysis of the density", "program": "our DFT code", "known_error": "In our tests on over 100 crystals, our DFT code's and VASP's mean charges of an element differed by 0.01 e in the median, and by about 0.3 e at most, in perchlorates, where our DFT code's match a calculation with all the electrons."}, "notes": ["A Bader charge is not an oxidation state: in a salt it's usually smaller, and in an alloy it also counts how the atoms share the space.", "Our own script averages the atoms' charges, and gives any maximum of the density on a bond between two like atoms of a non-metal or metalloid to those atoms.", "The remaining notes are on the crystal's structure and ground state.", "In our tests on five chlorides and bromides, the gap in r²SCAN with a U was up to 1.5 eV too narrow. We have tested no fluoride, whose gap may be several eV too narrow.", "r²SCAN+U can choose the wrong magnetic order, or give one to a crystal that really has none."], "values": {"mean_charges_e": {"K": 0.89, "Mg": 1.79, "V": 1.61, "F": -0.86}, "mean_basin_volumes_Å3": {"K": 17.9, "Mg": 4.4, "V": 9.9, "F": 14.0}}, "structure": {"cell": {"a": 5.769, "c": 7.077}, "sites": [["K", "1a", 0, 0, 0], ["K", "2d", "1/3", "2/3", 0.332], ["Mg", "1b", 0, 0, 0.5], ["V", "2d", "1/3", "2/3", 0.8269], ["F", "3e", 0.5, 0, 0], ["F", "6i", 0.1622, 0.8378, 0.6607]], "relaxed_in": "r²SCAN+U (U = 1 eV on V)", "starting_structure": "a calculated one from the Alexandria database"}, "ground_state": {"method": "r²SCAN+U", "program": "our DFT code", "energy_above_hull_meV_per_atom": 0, "magnetic_order": "antiferromagnetic"}, "run_times": {"this_property": ["Our DFT code, r²SCAN+U single point with Bader charges (15 atoms, 243 k-points, spin-polarised): 20 s on 16 vCPUs (Intel Xeon)."]}}